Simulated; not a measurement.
{"formula": "Ca2GeSiN4", "space_group": "I-4", "property": "Seebeck coefficient against doping and temperature", "of": {"carriers": "electrons"}, "method": {"name": "Boltzmann equation at a constant relaxation time, on HSE06's bands with spin–orbit coupling, as our own script fitted them to its levels and r²SCAN's", "program": "The DFT code and BoltzTraP2 26.3.1", "known_error": "In our only tests with gaps over 1 eV in r²SCAN, on three oxides and TiCoSb, whose gaps reach 2.2 eV, it fell short of all 14 measured coefficients, typically by a third."}, "notes": ["BoltzTraP2 interpolated the bands from 288 k-points that symmetry leaves distinct, and misses further points near the edges by about 1 meV.", "Each mass is that of one parabolic band with as many electrons and the same conductivity or Seebeck coefficient.", "The values without an axis are for grains of all orientations side by side.", "While one sign of carrier conducts, the coefficient depends on how the relaxation time changes with energy, and not on its length. The second set of values has scattering in proportion to the density of states, which in doped crystals missed measurements by more, nearly always falling short, and sometimes had the wrong sign.", "Doping only moves the Fermi level in the static crystal's bands, which is crude at 10²¹ per cm³. Phonon drag and polarons are left out, and whether the crystal can be so doped or so heated isn't calculated.", "The remaining notes are on the crystal's structure and ground state.", "The gap in r²SCAN is typically 20 to 30% too narrow, by our tests."], "caution": "The crystal's structure or ground state is in some doubt; see the notes after the results.", "values": {"net_doping_per_cm3": [1e+18, 1e+19, 1e+20, 1e+21], "seebeck_coefficient_microvolt_per_K": {"300 K": [-358, -172, -47, -70], "600 K": [-452, -259, -112, -106], "900 K": [-546, -353, -195, -134]}, "seebeck_coefficient_with_scattering_by_density_of_states_microvolt_per_K": {"300 K": [-309, -132, -23, 124], "600 K": [-398, -207, -52, 67], "900 K": [-466, -272, -100, 28]}, "seebeck_coefficient_by_axis_microvolt_per_K": {"a": {"300 K": [-358, -172, -46, -70], "600 K": [-452, -259, -111, -109], "900 K": [-547, -353, -196, -138]}, "c": {"300 K": [-358, -172, -50, -70], "600 K": [-453, -260, -113, -100], "900 K": [-546, -352, -193, -128]}}, "conductivity_over_relaxation_time_1e18_per_ohm_m_s": {"300 K": [0.079, 0.79, 7.1, 32], "600 K": [0.074, 0.74, 6.3, 27], "900 K": [0.056, 0.54, 4.5, 22]}, "conductivity_over_relaxation_time_by_axis_1e18_per_ohm_m_s": {"a": {"300 K": [0.076, 0.76, 6.9, 31], "600 K": [0.072, 0.71, 6.0, 26], "900 K": [0.054, 0.52, 4.3, 21]}, "c": {"300 K": [0.085, 0.84, 7.7, 34], "600 K": [0.08, 0.79, 6.8, 28], "900 K": [0.06, 0.58, 4.8, 23]}}, "fermi_level_above_the_conduction_band_bottom_eV": {"300 K": [-0.04, 0.03, 0.21, 0.44], "600 K": [-0.14, -0.01, 0.18, 0.4], "900 K": [-0.28, -0.1, 0.11, 0.34]}, "conductivity_mass_in_electron_masses": {"300 K": [0.36, 0.36, 0.39, 0.89], "600 K": [0.38, 0.38, 0.45, 1.1], "900 K": [0.51, 0.52, 0.63, 1.3]}, "seebeck_mass_in_electron_masses": {"300 K": [0.35, 0.35, 0.34, 2.4], "600 K": [0.36, 0.37, 0.44, 1.9], "900 K": [0.5, 0.52, 0.66, 1.7]}, "highest_power_factor_over_relaxation_time_1e10_W_per_m_K2_s": {"300 K": 16, "600 K": 30, "900 K": 39}, "doping_at_that_power_factor_per_cm3": {"300 K": 1e+21, "600 K": 1e+21, "900 K": 1e+21}, "seebeck_coefficient_at_that_power_factor_microvolt_per_K": {"300 K": -70, "600 K": -106, "900 K": -134}, "with_a_coefficient_of_at_least_100_microvolt_per_K": {"highest_power_factor_over_relaxation_time_1e10_W_per_m_K2_s": {"300 K": 2.4}, "doping_at_that_power_factor_per_cm3": {"300 K": 2e+19}, "seebeck_coefficient_at_that_power_factor_microvolt_per_K": {"300 K": -137}}, "gap_of_these_bands_eV": 5.01}, "structure": {"cell": {"a": 5.327, "c": 7.068}, "sites": [["Ca", "2a", 0, 0, 0], ["Ca", "2c", 0, 0.5, 0.25], ["Ge", "2b", 0, 0, 0.5], ["Si", "2d", 0, 0.5, 0.75], ["N", "8g", 0.1591, 0.2599, 0.6295]], "relaxed_in": "r²SCAN", "starting_structure": "a calculated one from the Open Quantum Materials Database"}, "ground_state": {"method": "r²SCAN", "program": "dft", "energy_above_hull_meV_per_atom": 16, "magnetic_order": "none"}, "notes_on_the_results": {"notes": ["The bands are r²SCAN's, corrected by a fit to HSE06's own levels at 81 k-points. Near the edges the fit misses a point that is left out of it by about 8 meV, on average.", "The bands have a gap of 5.01 eV, against a gap of 4.31 eV in r²SCAN with spin–orbit coupling.", "Within 0.3 eV of their bottom, the conduction bands have minima at Γ (one valley).", "The highest power factor is sought among the dopings of 10¹⁷ to 10²¹ per cm³ that give the coefficient the carriers' own sign, and leave the Fermi level within 0.5 eV of the gap. At 300, 600 and 900 K it is still rising at one of those limits. At 300 K its coefficient is under 100 μV/K in size, so the carriers' own conduction of heat would leave a poor thermoelectric.", "The remaining notes are on the crystal's structure and ground state.", "The crystal lies 16 meV per atom above another structure of this formula, one from our own calculations in space group Pc."]}, "run_times": {"this_property": ["r²SCAN+SOC single point with band energies, 6 runs (8 atoms, 108 k-points): from 12 s (bands at 24 k-points) to 37 s (bands at 148 k-points) on 16 vCPUs (Intel Xeon), summing to 1.9 min.", "r²SCAN+SOC single point with band energies (8 atoms, 108 k-points, bands at 14 k-points): 20 s on 4 vCPUs (Intel Xeon).", "Gaussian-process model of a hybrid's correction to the bands, 4 runs: 1 to 4 s each on 4 vCPUs (AMD EPYC), summing to 10 s.", "HSE06+SOC single point with band energies, 3 runs (8 atoms, 4×4×4 k-mesh, light settings): from 60 s (bands at 20 k-points) to 79 s (bands at 27 k-points) on 16 vCPUs (Intel Xeon), summing to 3.5 min.", "BoltzTraP2, band interpolation and Boltzmann transport (8 atoms, 18 bands, 288 irreducible k-points): 32 s on 4 vCPUs (AMD EPYC).", "BoltzTraP2, band interpolation and search for valleys (8 atoms, 18 bands, 288 irreducible k-points): 19 s on 4 vCPUs (AMD EPYC).", "Together these used 91 vCPU-minutes."]}}